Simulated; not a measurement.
{"series": "Capture at the (0/-1) level of defects on a site of Hf in hafnon, HfSiO₄", "what_changes": "the atom that is put in", "about": "These values are gathered from the members' own records, and the series may have further members that aren't given here. A pair of members is compared in the methods that have both. The methods disagree on it if two put it in opposite orders, each by more than any stated margin, and it's otherwise too close to tell if one is within that margin. Signs are counted likewise. A percentage is null where the mean size is within the margin. Agreement between methods doesn't show that they're right.", "quantities": [{"quantity": "the level above the valence band, in eV", "methods_and_checks": ["DFT, in supercells of 120 to 224 sites, with the screened hybrid HSE06, r²SCAN with 1/ε∞ of exact exchange (DD-r²SCAN), the middle-range hybrid HISS and plain r²SCAN. Each has its own band edges and its own curves, along the line between the two charges' minima. A small v is a vacancy. HSE06's levels passed their lab check, missing 55 measured ones, mostly in Si, Ge and GaN, by 0.13 eV on average (10% of the gap), while HISS's and r²SCAN's failed it. HSE06's differences within a host missed by 0.14 eV, nearly their own mean size, its only three in oxides were about 0.4 eV too shallow, and no gate oxide or silicon nitride was checked."], "members": [{"member": "v_Hf", "note": "-1 is never the stable charge. Its own record has further notes.", "HSE06": 1.98, "DD-r²SCAN": 2.39, "r²SCAN": 0.85}, {"member": "Si_Hf", "note": "Its own record has further notes.", "HSE06": 5.2, "DD-r²SCAN": 5.83}, {"member": "Sc_Hf", "note": "Its own record has further notes. The search for starts, in HSE06 or r²SCAN, met a state well under its own lowest Sc_Hf(0), at this charge or another, in which the host had rearranged further or another defect had formed. That state wasn't taken as a start.", "HSE06": 0.41, "DD-r²SCAN": 1.12}, {"member": "Ti_Hf", "HSE06": 3.78, "DD-r²SCAN": 4.2, "r²SCAN": 3.4}, {"member": "V_Hf", "note": "Its own record has further notes.", "HSE06": 2.52, "DD-r²SCAN": 2.79, "r²SCAN": 2.16}, {"member": "Mn_Hf", "HSE06": 1.3, "DD-r²SCAN": 1.67, "r²SCAN": 1.1}, {"member": "Fe_Hf", "note": "Its own record has further notes.", "DD-r²SCAN": 1.39}, {"member": "Co_Hf", "HSE06": 0.89, "DD-r²SCAN": 1.62}, {"member": "Ni_Hf", "note": "Its own record has further notes. It's outside the gap in r²SCAN.", "HSE06": 1.06, "DD-r²SCAN": 1.85}, {"member": "Cu_Hf", "note": "Its own record has further notes.", "HSE06": 0.92, "DD-r²SCAN": 1.67, "r²SCAN": 0.36}, {"member": "Ge_Hf", "note": "-1 is never the stable charge.", "HSE06": 4.05, "DD-r²SCAN": 4.82, "r²SCAN": 3.21}, {"member": "Y_Hf", "HSE06": 0.32}, {"member": "Sn_Hf", "note": "-1 is never the stable charge.", "HSE06": 5.19, "DD-r²SCAN": 6.08, "r²SCAN": 4.42}, {"member": "Sb_Hf", "note": "0 is never the stable charge.", "HSE06": 3.15, "DD-r²SCAN": 3.94, "r²SCAN": 2.46}, {"member": "La_Hf", "HSE06": 0.53, "DD-r²SCAN": 1.21}, {"member": "Bi_Hf", "HSE06": 2.06, "DD-r²SCAN": 2.71, "r²SCAN": 1.41}]}, {"quantity": "the mean of the two charges' relaxation energies, in eV"}, {"quantity": "the classical barrier to capturing an electron, in eV, where the level is in the gap and the curves give one under 2.5", "methods_and_checks": ["DFT, in supercells of 120 to 224 sites, with the screened hybrid HSE06, r²SCAN with 1/ε∞ of exact exchange (DD-r²SCAN), the middle-range hybrid HISS and plain r²SCAN. Each has its own band edges and its own curves, along the line between the two charges' minima. A small v is a vacancy. These missed their lab check: half of 16 in HSE06 were 0.12 to 2.3 eV where the measured activation energy is under 0.09, so a high one doesn't show that the real capture is slow."], "members": [{"member": "v_Hf", "note": "-1 is never the stable charge. Its own record has further notes. HSE06's is 0.0 to 0.5, by where the extension begins."}, {"member": "Si_Hf", "note": "Its own record has further notes. HSE06's, DD-r²SCAN's and HISS's rest on an extended curve.", "HSE06": 0.0, "DD-r²SCAN": 0.08}, {"member": "Sc_Hf", "note": "Its own record has further notes. HSE06's is over 2.5."}, {"member": "Ti_Hf"}, {"member": "V_Hf", "note": "Its own record has further notes. HSE06's is over 2.5. r²SCAN's rests on an extended curve."}, {"member": "Mn_Hf", "note": "HSE06's is over 2.5."}, {"member": "Fe_Hf", "note": "Its own record has further notes. HSE06's is over 2.5."}, {"member": "Co_Hf", "note": "HSE06's is over 2.5."}, {"member": "Ni_Hf", "note": "Its own record has further notes."}, {"member": "Cu_Hf", "note": "Its own record has further notes. HSE06's is over 2.5."}, {"member": "Ge_Hf", "note": "-1 is never the stable charge. HSE06's, DD-r²SCAN's and HISS's rest on an extended curve."}, {"member": "Y_Hf", "note": "HSE06's is over 2.5."}, {"member": "Sn_Hf", "note": "-1 is never the stable charge. r²SCAN's rests on an extended curve.", "HSE06": 0.08, "r²SCAN": 0.01}, {"member": "Sb_Hf", "note": "0 is never the stable charge."}, {"member": "La_Hf", "note": "HSE06's is over 2.5."}, {"member": "Bi_Hf", "note": "HSE06's is over 2.5."}]}, {"quantity": "the classical barrier to capturing a hole, in eV, where the level is in the gap and the curves give one under 2.5", "methods_and_checks": ["DFT, in supercells of 120 to 224 sites, with the screened hybrid HSE06, r²SCAN with 1/ε∞ of exact exchange (DD-r²SCAN), the middle-range hybrid HISS and plain r²SCAN. Each has its own band edges and its own curves, along the line between the two charges' minima. A small v is a vacancy. These missed their lab check: half of 16 in HSE06 were 0.12 to 2.3 eV where the measured activation energy is under 0.09, so a high one doesn't show that the real capture is slow."], "members": [{"member": "v_Hf", "note": "-1 is never the stable charge. Its own record has further notes. r²SCAN's rests on an extended curve."}, {"member": "Si_Hf", "note": "Its own record has further notes. HSE06's is not found, as the level stops moving."}, {"member": "Sc_Hf", "note": "Its own record has further notes. HSE06's, DD-r²SCAN's and HISS's rest on an extended curve.", "DD-r²SCAN": 0.0}, {"member": "Ti_Hf"}, {"member": "V_Hf", "note": "Its own record has further notes. HSE06's, DD-r²SCAN's, HISS's and r²SCAN's rest on an extended curve."}, {"member": "Mn_Hf", "note": "HSE06's, DD-r²SCAN's, HISS's and r²SCAN's rest on an extended curve.", "HSE06": 0.0, "DD-r²SCAN": 0.07, "r²SCAN": 0.0}, {"member": "Fe_Hf", "note": "Its own record has further notes. HSE06's, DD-r²SCAN's and HISS's rest on an extended curve.", "HSE06": 0.03, "DD-r²SCAN": 0.0}, {"member": "Co_Hf", "note": "In DD-r²SCAN and HISS the carrier moves to other atoms on the way to the valence band, and the curves follow it.", "HSE06": 0.0}, {"member": "Ni_Hf", "note": "Its own record has further notes."}, {"member": "Cu_Hf", "note": "Its own record has further notes. HSE06's and r²SCAN's rest on an extended curve. In DD-r²SCAN and HISS the carrier moves to other atoms on the way to the valence band, and the curves follow it.", "HSE06": 0.0, "r²SCAN": 0.02}, {"member": "Ge_Hf", "note": "-1 is never the stable charge."}, {"member": "Y_Hf", "note": "HSE06's, DD-r²SCAN's and HISS's rest on an extended curve.", "DD-r²SCAN": 0.04}, {"member": "Sn_Hf", "note": "-1 is never the stable charge. HSE06's is over 2.5."}, {"member": "Sb_Hf", "note": "0 is never the stable charge."}, {"member": "La_Hf", "note": "HSE06's, DD-r²SCAN's and HISS's rest on an extended curve.", "DD-r²SCAN": 0.01}, {"member": "Bi_Hf"}]}]}